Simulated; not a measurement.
{"formula": "Ag2CdSiS4", "space_group": "I-42m", "property": "band gap", "method": {"name": "HSE06, without phonons or spin–orbit coupling, but for the values that name the coupling", "program": "dft", "known_error": "In our tests on 80 compounds of Cu or Ag, HSE06 missed the measured gap by 0.35 eV on average, and was usually too narrow."}, "notes": ["Coordinates of k are in the reciprocal axes of the conventional cell."], "caution": "The crystal's structure or ground state is in some doubt; see the notes after the results.", "values": {"band_gap_eV": 2.1, "gap_type": "indirect", "valence_top_at": "zone-boundary point k = (0.5, 0.5, 0)", "conduction_bottom_at": "Γ", "least_direct_gap_eV": 2.25, "least_direct_gap_at": "Γ", "band_gap_with_spin_orbit_eV": 2.09}, "measured": ["Measured on Ag2CdSiS4 (Pmn21): band gap 2.56 eV (powder, diffuse reflectance)."], "structure": {"cell": {"a": 5.548, "c": 11.576}, "sites": [["Ag", "4d", 0, 0.5, 0.25], ["Cd", "2a", 0, 0, 0], ["Si", "2b", 0, 0, 0.5], ["S", "8i", 0.2173, 0.2173, 0.3884]], "relaxed_in": "r²SCAN", "starting_structure": "a calculated one, made by putting other elements into a structure from the Materials Project or the Crystallography Open Database and relaxing it with the learned potential PET-OMat"}, "ground_state": {"method": "r²SCAN", "program": "dft", "energy_above_hull_meV_per_atom": 14, "band_gap_eV": 1.41, "magnetic_order": "none"}, "notes_on_the_results": {"notes": ["The gap with spin–orbit coupling is HSE06's, less the 0.01 eV that the coupling takes from the gap in r²SCAN on this structure.", "The remaining notes are on the crystal's structure and ground state.", "The crystal lies 14 meV per atom above another structure of this formula, one built by analogy with a form of Li₂CdSiS₄, in space group Pmn2_1."]}, "run_times": {"this_property": ["HSE06 single point with band energies (8 atoms, 75 k-points, bands at 3 k-points): 21 s on 16 vCPUs (AMD EPYC).", "r²SCAN+SOC single point with band energies (8 atoms, 75 k-points, with a search for the band edges over many further k-points): 18 s on 16 vCPUs (AMD EPYC).", "Together these used 10 vCPU-minutes.", "Of these, the runs added for a study of the band edges with spin–orbit coupling (methods run: r²SCAN+SOC) used 4.8 vCPU-minutes.", "A calculation may also rest on runs that weren't added for it."]}}